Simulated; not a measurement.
{"series": "Permittivity and gap: perovskite SrTiO₃ with 1 M for Ti in 4 formula units, as a (001) film at 0% biaxial strain", "what_changes": "M", "about": "These values are gathered from the members' own records, and the series may have further members that aren't given here. A pair of members is compared in the methods that have both. The methods disagree on it if two put it in opposite orders, each by more than any stated margin, and it's otherwise too close to tell if one is within that margin. Signs are counted likewise. A percentage is null where the mean size is within the margin. Agreement between methods doesn't show that they're right.", "quantities": [{"quantity": "1000 over the static permittivity normal to the film", "methods_and_checks": ["DFT in VASP at 0 K, in small ordered cells, from structures that the learned potential PET-MAD proposed. Each functional has its own relaxations. A ferroelectric cell's permittivity is that of one frozen domain. So a dopant or strain that makes it more polar can lower it here, and yet raise it at room temperature, by bringing the Curie point nearer. No such permittivity has a check against measurements. Of the checks against measurements that bear on such cells, r²SCAN+rVV10 passed 2 and missed 4, as the members' records say. It missed the check of changes with doping and alloying. A doped cell is one arrangement in one shape of cell, either of which can decide the sign of a change. Undoped SrTiO₃ is slightly ferroelectric here in r²SCAN+rVV10 and PBEsol, but not in the LDA, so a change that undoes this can raise its permittivity. The real crystal isn't polar even when cold, because of its ions' quantum motion, which is left out here."], "members": [{"member": "Hf", "note": "By formal charges, its ions' shifts give a polarisation in µC/cm² of 12.2 in r²SCAN+rVV10, 15.1 in PBEsol and 11.1 in the LDA. Its own record lists a doubt.", "r²SCAN+rVV10": 19.4, "PBEsol": 19.4, "LDA": 15.8}, {"member": "Zr", "note": "By formal charges, its ions' shifts give a polarisation in µC/cm² of 13.9 in r²SCAN+rVV10, 16.6 in PBEsol and 13.1 in the LDA. Its own record lists a doubt.", "r²SCAN+rVV10": 20.3, "PBEsol": 19.7, "LDA": 17.0}], "agreement": {"margin": 0.4, "all methods": {"on_each_member's_sign": {"agree": 2, "disagree": 0}, "on_each_pair's_order": {"agree": 0, "disagree": 0, "too_close_to_tell": 1}}, "PBEsol against r²SCAN+rVV10": {"on_each_member's_sign": {"agree": 2, "disagree": 0}, "on_each_pair's_order": {"agree": 0, "disagree": 0, "too_close_to_tell": 1}, "mean_difference": -0.3, "mean_absolute_difference_as_percent_of_the_mean_size": 1.5, "mean_absolute_difference_in_changes_between_members_as_percent_of_their_mean_size": 66.7}, "LDA against r²SCAN+rVV10": {"on_each_member's_sign": {"agree": 2, "disagree": 0}, "on_each_pair's_order": {"agree": 1, "disagree": 0}, "mean_difference": -3.45, "mean_absolute_difference_as_percent_of_the_mean_size": 17.4, "mean_absolute_difference_in_changes_between_members_as_percent_of_their_mean_size": 33.3}}}, {"quantity": "1000 over the mean static permittivity", "methods_and_checks": ["DFT in VASP at 0 K, in small ordered cells, from structures that the learned potential PET-MAD proposed. Each functional has its own relaxations. A ferroelectric cell's permittivity is that of one frozen domain. So a dopant or strain that makes it more polar can lower it here, and yet raise it at room temperature, by bringing the Curie point nearer. No such permittivity has a check against measurements. Of the checks against measurements that bear on such cells, r²SCAN+rVV10 passed 2 and missed 4, as the members' records say. It missed the check of changes with doping and alloying. A doped cell is one arrangement in one shape of cell, either of which can decide the sign of a change. Undoped SrTiO₃ is slightly ferroelectric here in r²SCAN+rVV10 and PBEsol, but not in the LDA, so a change that undoes this can raise its permittivity. The real crystal isn't polar even when cold, because of its ions' quantum motion, which is left out here."], "members": [{"member": "Hf", "note": "By formal charges, its ions' shifts give a polarisation in µC/cm² of 12.2 in r²SCAN+rVV10, 15.1 in PBEsol and 11.1 in the LDA. Its own record lists a doubt.", "r²SCAN+rVV10": 11.8, "PBEsol": 13.4, "LDA": 8.7}, {"member": "Zr", "note": "By formal charges, its ions' shifts give a polarisation in µC/cm² of 13.9 in r²SCAN+rVV10, 16.6 in PBEsol and 13.1 in the LDA. Its own record lists a doubt.", "r²SCAN+rVV10": 12.9, "PBEsol": 14.0, "LDA": 10.5}], "agreement": {"margin": 0.4, "all methods": {"on_each_member's_sign": {"agree": 2, "disagree": 0}, "on_each_pair's_order": {"agree": 1, "disagree": 0}}, "PBEsol against r²SCAN+rVV10": {"on_each_member's_sign": {"agree": 2, "disagree": 0}, "on_each_pair's_order": {"agree": 1, "disagree": 0}, "mean_difference": 1.35, "mean_absolute_difference_as_percent_of_the_mean_size": 10.9, "mean_absolute_difference_in_changes_between_members_as_percent_of_their_mean_size": 45.5}, "LDA against r²SCAN+rVV10": {"on_each_member's_sign": {"agree": 2, "disagree": 0}, "on_each_pair's_order": {"agree": 1, "disagree": 0}, "mean_difference": -2.75, "mean_absolute_difference_as_percent_of_the_mean_size": 22.3, "mean_absolute_difference_in_changes_between_members_as_percent_of_their_mean_size": 63.6}}}, {"quantity": "the permittivity between fields of ±1 MV/cm normal to the film", "methods_and_checks": ["DFT in VASP at 0 K, in small ordered cells, from structures that the learned potential PET-MAD proposed. Each functional has its own relaxations. Of the checks against measurements that bear on such cells, r²SCAN+rVV10 passed none and missed 1, as the members' records say. A doped cell is one arrangement in one shape of cell, either of which can decide the sign of a change."], "members": [{"member": "Hf", "note": "The field switches it in the LDA. Its own record lists a doubt.", "r²SCAN+rVV10": 57.2, "PBEsol": 54.2, "LDA": 191.0}, {"member": "Zr", "note": "Its own record lists a doubt.", "r²SCAN+rVV10": 51.4, "PBEsol": 52.1, "LDA": 69.9}], "agreement": {"margin": 1.6, "all methods": {"on_each_member's_sign": {"agree": 2, "disagree": 0}, "on_each_pair's_order": {"agree": 1, "disagree": 0}}, "PBEsol against r²SCAN+rVV10": {"on_each_member's_sign": {"agree": 2, "disagree": 0}, "on_each_pair's_order": {"agree": 1, "disagree": 0}, "mean_difference": -1.15, "mean_absolute_difference_as_percent_of_the_mean_size": 3.4, "mean_absolute_difference_in_changes_between_members_as_percent_of_their_mean_size": 63.8}, "LDA against r²SCAN+rVV10": {"on_each_member's_sign": {"agree": 2, "disagree": 0}, "on_each_pair's_order": {"agree": 1, "disagree": 0}, "mean_difference": 76.2, "mean_absolute_difference_as_percent_of_the_mean_size": 140.2, "mean_absolute_difference_in_changes_between_members_as_percent_of_their_mean_size": 1987.9}}}, {"quantity": "the gap, in eV", "methods_and_checks": ["DFT in VASP at 0 K, in small ordered cells, from structures that the learned potential PET-MAD proposed. Each functional has its own relaxations, but for the hybrids and any G₀W₀, which are on the r²SCAN+rVV10 structures. Of the checks against measurements that bear on such cells, HSE06 passed 1 and missed none, as the members' records say. A doped cell is one arrangement in one shape of cell, either of which can decide the sign of a change."], "members": [{"member": "Hf", "note": "Its own record lists a doubt.", "r²SCAN+rVV10": 2.65, "PBEsol": 2.35, "LDA": 2.19, "HSE06": 3.79, "dielectric-dependent hybrid": 3.9}, {"member": "Zr", "note": "Its own record lists a doubt.", "r²SCAN+rVV10": 2.71, "PBEsol": 2.39, "LDA": 2.24, "HSE06": 3.84, "dielectric-dependent hybrid": 3.95}], "agreement": {"margin": 0.02, "all methods": {"on_each_member's_sign": {"agree": 2, "disagree": 0}, "on_each_pair's_order": {"agree": 1, "disagree": 0}}, "PBEsol against r²SCAN+rVV10": {"on_each_member's_sign": {"agree": 2, "disagree": 0}, "on_each_pair's_order": {"agree": 1, "disagree": 0}, "mean_difference": -0.31, "mean_absolute_difference_as_percent_of_the_mean_size": 11.6, "mean_absolute_difference_in_changes_between_members_as_percent_of_their_mean_size": 33.3}, "LDA against r²SCAN+rVV10": {"on_each_member's_sign": {"agree": 2, "disagree": 0}, "on_each_pair's_order": {"agree": 1, "disagree": 0}, "mean_difference": -0.465, "mean_absolute_difference_as_percent_of_the_mean_size": 17.4, "mean_absolute_difference_in_changes_between_members_as_percent_of_their_mean_size": 16.7}, "HSE06 against r²SCAN+rVV10": {"on_each_member's_sign": {"agree": 2, "disagree": 0}, "on_each_pair's_order": {"agree": 1, "disagree": 0}, "mean_difference": 1.14, "mean_absolute_difference_as_percent_of_the_mean_size": 42.4, "mean_absolute_difference_in_changes_between_members_as_percent_of_their_mean_size": 16.7}, "dielectric-dependent hybrid against r²SCAN+rVV10": {"on_each_member's_sign": {"agree": 2, "disagree": 0}, "on_each_pair's_order": {"agree": 1, "disagree": 0}, "mean_difference": 1.25, "mean_absolute_difference_as_percent_of_the_mean_size": 46.5, "mean_absolute_difference_in_changes_between_members_as_percent_of_their_mean_size": 16.7}}}]}